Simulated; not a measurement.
{"formula": "ZrTi2C2", "space_group": "R-3m", "property": "relaxed structure and formation energy", "method": {"name": "r²SCAN", "program": "dft", "known_error": "On alloys and other crystals with few anions or none in our tests, it missed measured formation enthalpies by 0.05 eV per atom and volumes by 1.5% on average. Its competing phases and elements may have used any of our builds. Put on one zero, their energies agreed within 0.13 meV per atom in nine of ten, but about one magnetic run in fifty ended in another state."}, "notes": ["A learned potential took the relaxation's first steps, and DFT finished it. No distortion of lower symmetry was looked for, except any that an order of spins or orbitals brings, so the crystal may be unstable against one.", "The hull is built from a list of measured and predicted phases of these elements, in the same method. Most of those were relaxed by a learned potential and then loosely by DFT, which in a few left the potential's cell as it was.", "In our tests the cohesive energies of 22 transition metals missed by 0.4 eV per atom on average, and a compound carries its elements' errors in proportion.", "The states at the Fermi level are averaged over about 0.1 eV.", "Our list of phases has no other structure of this formula, so none was compared."], "caution": "Some of these results are doubtful; see the notes after them.", "values": {"formation_energy_eV_per_atom": -0.801, "energy_above_hull_meV_per_atom": 96, "cohesive_energy_eV_per_atom": 6.86, "band_gap_eV": 0.0, "states_at_fermi_level_per_eV_per_atom": 0.58, "unenhanced_sommerfeld_coefficient_mJ_per_K2_per_mol_of_atoms": 1.36, "density_g_per_cm3": 5.21, "volume_Å3_per_atom": 13.44, "magnetic_order": "none", "dimensions_of_bonding": 3, "is_polar": false, "nearest_neighbours_Å": {"Ti–C": 2.11, "Zr–C": 2.35}, "neighbours": {"Zr": "6 C at 2.35 Å, 6 Ti at 3.10 Å and 6 Zr at 3.18 Å [ZrC₆ octahedron, angles 85 to 95°]", "Ti": "3 C at 2.11 Å, 3 Zr at 3.10 Å and 9 Ti (6 at 3.18 and 3 at 3.23 Å)", "C": "3 Ti at 2.11 Å and 3 Zr at 2.35 Å"}, "lowest_mixture_of_other_formulas": [{"formula": "Ti3C2", "space_group": "Fddd", "share_of_atoms": 0.667, "formation_energy_eV_per_atom": -0.903, "structure_is_from": "Alexandria"}, {"formula": "Zr3C2", "space_group": "Fddd", "share_of_atoms": 0.333, "formation_energy_eV_per_atom": -0.885, "structure_is_from": "OQMD"}], "energy_above_that_mixture_meV_per_atom": 96}, "structure": {"cell": {"a": 3.184, "c": 22.965}, "sites": [["Zr", "3a", 0, 0, 0], ["Ti", "6c", 0, 0, 0.2246], ["C", "6c", 0, 0, 0.3973]], "relaxed_in": "r²SCAN", "before_relaxation": {"source": "a calculated one from the Alexandria database", "space_group": "R-3m", "cell": {"a": 3.195, "c": 22.968}, "sites": [["Zr", "3a", 0, 0, 0], ["Ti", "6c", 0, 0, 0.2244], ["C", "6c", 0, 0, 0.3977]]}}, "notes_on_the_results": {"notes": ["In a separate calculation of its elastic constants at 0 K, a strain lowered the structure's energy, so it came out mechanically unstable. These values are for it undistorted.", "Through its 6 C, Zr shares edges with 6 Zr and 6 Ti, and corners with 6 Ti. Through its 3 C, Ti shares edges with 3 Zr, and corners with 3 Zr and 6 Ti (Ti–C–Ti 98°).", "The formation energy is relative to ω-Zr (lower in r²SCAN than its usual form), ω-Ti (lower in r²SCAN than its usual form) and graphite.", "No lower state came from starting with parallel or opposed spins. The first, coarse run had moments, which died in the relaxation."]}, "run_times": {"relaxation_and_ground_state": ["The learned potential PET-MAD, first guess at the structure, which DFT may not use (5 atoms): 12 s on 4 vCPUs (AMD EPYC).", "r²SCAN single point, 10 runs: from 3 s (5 atoms, 578 k-points, light settings) to 73 s (10 atoms, 392 k-points, spin-polarised, light settings) on 4 vCPUs, summing to 2.6 min.", "r²SCAN single point, 2 runs (10 atoms, spin-polarised, light settings): 10 s (392 k-points) and 19 s (289 k-points) on 16 vCPUs.", "r²SCAN relaxation, 2 runs (5 atoms, 722 k-points, spin-polarised, 6 steps): 19 to 20 s each on 4 vCPUs (Intel Xeon 6975P-C).", "r²SCAN single point with band energies (5 atoms, 722 k-points, bands at 324 k-points): 12 s on 4 vCPUs (Intel Xeon 6975P-C).", "Together these used 22 vCPU-minutes."]}}